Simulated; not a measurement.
{"formula": "Ba2MgWO6", "space_group": "Fm-3m", "property": "the optical frequencies, with the atoms that move in each", "method": {"name": "lattice dynamics at Γ, starting from the crystal as relaxed in SCAN", "program": "VASP 6.6.1", "run_in": "SCAN", "as_run": ["VASP calculated the vibrations at Γ from displacements in SCAN, for the relaxed crystal."], "in_general": "The harmonic frequencies at the zone centre of the primitive cell are calculated in the ground state's own method and magnetic order, for a metal or an insulator. They leave out the longitudinal shift, anharmonicity and the rest of the zone, so they can't show that a crystal is stable. Against 15 or more crystals' measurements, r²SCAN's and HSE06's highest frequency was typically 2 or 3% off, more if soft. Our DFT code gives the force constants, or VASP the forces on displaced atoms, from which our own scripts take them. The scripts impose the crystal's symmetry and the acoustic sum rule, and find the modes."}, "notes": ["VASP calculated the vibrations at Γ from displacements in SCAN, for the relaxed crystal."], "values": {"lowest_optical_vibration_at_Γ_in_cm⁻¹": 125, "highest_vibration_at_Γ_without_the_longitudinal_shift_in_cm⁻¹": 816}, "structure": {"cell": {"a": 8.091}, "sites": [["Ba", "8c", 0.25, 0.25, 0.25], ["Mg", "4a", 0, 0, 0], ["W", "4b", 0.5, 0.5, 0.5], ["O", "24e", 0.2618, 0, 0]], "relaxed_in": "SCAN", "starting_structure": "a measured one from the Crystallography Open Database"}, "notes_on_the_results": {"notes": ["Optical vibrations at Γ in cm⁻¹, each with the element that has the largest share of its kinetic energy: 125 (×3, 100% Ba), 140 (×3, 52% Ba), 151 (×3, 100% O), 275 (×3, 100% O), 288 (×3, 46% O), 328 (×3, 49% Mg), 443 (×3, 100% O), 558 (×2, 100% O), 589 (×3, 96% O), 816 (100% O). In a polar crystal these are the transverse frequencies.", "Each element's frequency in cm⁻¹, if one of its atoms moved in every primitive cell, all in step, with the other atoms held, as a root mean square over sites and directions: Ba 114, Mg 304, W 229 and O 433. The root mean square of all the frequencies at Γ, with the three acoustic ones as zero, is 360 cm⁻¹."]}, "run_times": {"this_calculation": ["VASP, SCAN forces in one displaced cell for Γ phonons, 10 runs (10 atoms, 4×4×4 k-mesh): 46 s to 1.8 min each on 16 vCPUs, summing to 11 min."]}}